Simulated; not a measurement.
{"formula": "Y14ScIn", "space_group": "P4/mmm", "property": "surface energy and work function", "of": {"face": "(1 0 1)", "terminations": ["Y7In, with Y7Sc at 2.90 Å beneath it as cut", "Y7Sc, with Y7In at 2.90 Å beneath it as cut"]}, "method": {"name": "r²SCAN on a slab", "program": "dft", "known_error": "In our r²SCAN tests on four faces of Fe and Ni, work functions were 0.25 to 1.0 eV too low, and Fe's mean surface energy matched measurement; other magnets' are untested."}, "notes": ["The slab was started in the crystal's magnetic order, and no other was tried at the face.", "The surface stress is rough: in our test on one face of a metal, it went from 0.8 to 1.9 N/m with the mesh and the thickness.", "The moments are sizes, for each element's outermost atoms, however deep those lie. Each is within a sphere whose radius is about 0.4 of its atom's shortest bond, so a change in that bond at the face changes the value by that alone.", "The slab's two sides differ, so its energy and stress are their means, and any pair of numbers is in the order of the terminations.", "The slab is bare and stoichiometric. A learned potential (PET-OMat) chose its cut and starting positions, from which r²SCAN relaxed it, with its middle held. A reconstruction may have been missed, and no other thickness was tried.", "The remaining notes are on the crystal's structure and ground state.", "r²SCAN can give a metal moments that are too large, or that the real one lacks, and can choose the wrong order."], "caution": "Some of these results are doubtful; see the notes after them.", "structure": {"cell": {"a": 7.125, "c": 10.036}, "sites": [["Y", "1a", 0, 0, 0], ["Y", "1c", 0.5, 0.5, 0], ["Y", "2e", 0, 0.5, 0.5], ["Y", "2f", 0, 0.5, 0], ["Y", "8r", 0.2493, 0.2493, 0.2571], ["Sc", "1b", 0, 0, 0.5], ["In", "1d", 0.5, 0.5, 0.5]], "relaxed_in": "r²SCAN", "starting_structure": "a calculated one from the Alexandria database", "slab": {"atoms": 64, "thickness_A": 11.6, "surface_cell": {"a": 7.12, "b": 24.62, "gamma": 90.0}}}, "values": {"mean_surface_energy_J_per_m2": 0.96, "work_function_eV": [3.52, 3.52], "mean_tensile_surface_stress_averaged_over_directions_N_per_m": 0.3, "outer_atoms_move_out_from_slab_middle_A": [{"Y": -0.05, "In": -0.25}, {"Y": {"least": -0.1, "greatest": 0.02}, "Sc": -0.17}], "moment_within_spheres_of_topmost_atoms_μB": [{"Y": 0.24}, {"Y": {"least": 0.02, "greatest": 0.39}}], "their_moment_within_spheres_in_the_crystal_μB": [{"Y": {"least": 0, "greatest": 0.31}}, {"Y": {"least": 0, "greatest": 0.31}}]}, "ground_state": {"method": "r²SCAN", "program": "dft", "energy_above_hull_meV_per_atom": 77, "magnetic_order": "antiferromagnetic"}, "notes_on_the_results": {"notes": ["Those differ slightly, which adds to the error of any difference between the runs, and can by itself fail a check.", "The final run leaves forces of up to 0.20 eV/Å, so the slab isn't fully relaxed.", "The cut breaks 20.5 Y–Y (3.51 to 3.61 Å), 3.4 Y–In (3.51 to 3.56 Å) and 3.4 Y–Sc (3.50 to 3.56 Å) bonds per nm², for the two new faces together."]}, "run_times": {"this_property": ["The learned potential PET-OMat, first guess at the structure, which DFT may not use (32 atoms): 10 s on 4 vCPUs (Intel Xeon).", "The learned potential PET-OMat, screening and relaxations of candidate slabs, 3 runs (at most 96 atoms): from 42 s (1 face) to 1.8 min (8 faces) on 16 vCPUs (AMD EPYC), summing to 3.5 min.", "r²SCAN relaxation in a fixed cell, 5 runs (spin-polarised, cell with vacuum): from 12 min (32 atoms, 36 k-points, 5 steps) to 25 min (64 atoms, 12 k-points, 8 steps) on 16 vCPUs (Intel Xeon), summing to 97 min.", "r²SCAN relaxation in a fixed cell (64 atoms, 12 k-points, spin-polarised, cell with vacuum, 6 steps): 15 min on 32 vCPUs (Intel Xeon).", "r²SCAN single point, 6 runs (spin-polarised): from 7.2 min (32 atoms, 240 k-points) to 35 min (64 atoms, 24 k-points, cell with vacuum) on 16 vCPUs (Intel Xeon), summing to 98 min.", "r²SCAN single point, with its SCF unconverged (32 atoms, 64 k-points, spin-polarised, cell with vacuum): 62 min on 16 vCPUs (Intel Xeon).", "r²SCAN single point, with its SCF unconverged (64 atoms, 24 k-points, spin-polarised, cell with vacuum): 1.7 h on 32 vCPUs (Intel Xeon).", "r²SCAN single point, 2 runs (spin-polarised, cell with vacuum): 91 min (32 atoms, 64 k-points) and 2.4 h (64 atoms, 24 k-points) on 32 vCPUs.", "Together these used 256 vCPU-hours.", "These runs were for 5 cuts of its faces together."]}}